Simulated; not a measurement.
{"formula": "C18H13NO", "space_group": "C2/c", "property": "Bader charges", "method": {"name": "r²SCAN+rVV10, with Bader's analysis of the density", "program": "our DFT code", "known_error": "In our tests on over 100 crystals, our DFT code's and VASP's mean charges of an element differed by 0.01 e in the median, and by about 0.3 e at most, in perchlorates, where our DFT code's match a calculation with all the electrons."}, "notes": ["Sites are numbered by element in the order of the structure's list, and are given only where an element's atoms differ by 0.05 e or more.", "A Bader charge is not an oxidation state: in a salt it's usually smaller, and in an alloy it also counts how the atoms share the space.", "Our own script averages the atoms' charges, and gives any maximum of the density on a bond between two like atoms of a non-metal or metalloid to those atoms.", "The remaining notes are on the crystal's structure and ground state.", "In a crystal of molecules, the gap in r²SCAN+rVV10 was typically 35 to 45% narrower than by G₀W₀ in our tests."], "structure": {"cell": {"a": 14.212, "b": 10.575, "c": 10.217, "beta": 127.08}, "sites": [["C", "4e", 0, 0.0812, 0.25], ["C", "4e", 0, 0.8183, 0.25], ["C", "8f", 0.067, 0.4841, 0.218], ["C", "8f", 0.0683, 0.3833, 0.717], ["C", "8f", 0.0673, 0.0152, 0.3976], ["C", "8f", 0.068, 0.1163, 0.898], ["C", "8f", 0.1321, 0.4148, 0.1839], ["C", "8f", 0.1371, 0.3233, 0.6801], ["C", "8f", 0.1997, 0.4757, 0.1455], ["C", "8f", 0.2017, 0.6067, 0.1437], ["H", "4e", 0, 0.1838, 0.25], ["H", "8f", 0.1207, 0.0652, 0.5135], ["H", "8f", 0.1214, 0.1679, 1.0126], ["H", "8f", 0.1269, 0.3126, 0.1846], ["H", "8f", 0.1382, 0.2211, 0.6776], ["H", "8f", 0.2487, 0.4212, 0.1151], ["H", "8f", 0.2524, 0.3447, 0.6116], ["O", "4e", 0, 0.4174, 0.25], ["N", "4e", 0, 0.6832, 0.25]], "relaxed_in": "r²SCAN+rVV10", "starting_structure": "a measured one from the Crystallography Open Database"}, "values": {"mean_charges_e": {"C": 0.1, "H": 0.06, "O": -1.19, "N": -1.34}, "charges_of_unlike_sites_e": {"C1": -0.04, "C2": 0.35, "C3": 0.48, "C4": 0.41, "C5": -0.03, "C6": -0.04, "C7": 0.0, "C8": -0.02, "C9": -0.03, "C10": -0.02}, "mean_basin_volumes_Å3": {"C": 10.6, "H": 6.7, "O": 13.9, "N": 11.3}}, "ground_state": {"method": "r²SCAN+rVV10", "program": "our DFT code", "energy_above_hull_meV_per_atom": 206, "magnetic_order": "none"}, "notes_on_the_results": {"notes": ["The remaining notes are on the crystal's structure and ground state.", "Its volume ends 6% smaller than in the measured structure from which it began. The calculation leaves out thermal and zero-point expansion."]}, "run_times": {"this_property": ["Our DFT code, r²SCAN+rVV10 single point with Bader charges (66 atoms, 72 k-points): 65 s on 16 vCPUs (Intel Xeon)."]}}